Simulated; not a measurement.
{"formula": "Rb5AuPoO2", "space_group": "P4/mmm", "property": "refractive index and optical absorption", "method": {"name": "r²SCAN with spin–orbit coupling, by independent particles, with the shift that would give HSE06's gap without the coupling, and without excitons, local fields or phonons", "program": "dft", "known_error": "In our tests it missed 15 measured gaps of compounds of Tl, Pb or Bi by 0.4 eV on average, mostly too low, and eight refractive indices were 4% too high."}, "notes": ["Each transition is smeared by 0.1 eV, which limits how well an onset is placed.", "The remaining notes are on the crystal's structure and ground state.", "Nearly all the compounds of Po from which the hull is built are copies of like elements' compounds, so a missing competing phase is likelier than usual.", "In our tests on compounds of Rh, Ir, Pd, Pt or Au with oxygen or a halogen, the gap in r²SCAN+rVV10 was typically 30 to 50% narrower than HSE06's, which may itself be too wide.", "With spin–orbit coupling a gap in r²SCAN+rVV10 is usually too narrow, so it needn't be nearer the real one than the gap without."], "structure": {"cell": {"a": 5.653, "c": 9.487}, "sites": [["Rb", "1a", 0, 0, 0], ["Rb", "4i", 0, 0.5, 0.2688], ["Au", "1b", 0, 0, 0.5], ["Po", "1c", 0.5, 0.5, 0], ["O", "2g", 0, 0, 0.289]], "relaxed_in": "r²SCAN+rVV10", "starting_structure": "a guess, made by putting other elements into another crystal's structure, with its cell estimated from like compounds, by learned potentials and a fit to DFT's volumes"}, "values": {"refractive_index_at_long_wavelengths": 1.89, "electronic_permittivity": 3.58, "refractive_index_at_589_nm": 2.02, "refractive_index_at_589_nm_by_polarisation": {"across c": 1.96, "along c": 2.13}, "birefringence_at_long_wavelengths": 0.122, "birefringence_at_589_nm": 0.178, "abbe_number": null, "onset_of_direct_absorption_at_1_per_μm_eV": 2.59, "onset_above_band_gap_eV": 0.47, "onset_of_direct_absorption_at_10_per_μm_eV": 3.06, "direct_absorption_at_589_nm_per_μm": 0, "efficiency_of_an_ideal_solar_cell_0.5_μm_thick_by_direct_absorption_percent": 9.4}, "ground_state": {"method": "r²SCAN+rVV10", "program": "dft", "energy_above_hull_meV_per_atom": 0, "magnetic_order": "none"}, "notes_on_the_results": {"notes": ["Every transition is moved up by 0.91 eV, which without the coupling would make the least direct gap 2.37 eV, as in HSE06. The coupling narrows r²SCAN's least direct gap by 0.06 eV, to 1.39 eV, which the shift makes 2.30 eV. It narrows r²SCAN's band gap by 0.15 eV, and the same change turns the 2.26 eV in HSE06 into 2.12 eV.", "Some polarisation reaches 1 per μm at 2.57 eV, and at 2.66 eV all of them do, a spread of 0.09 eV. By axis, it is first reached at 2.57 eV across c and 2.66 eV along c.", "Up to 9 eV, the mean ε₂, smoothed by 0.1 eV, has peaks of 1.9 at 3.2 eV, 3.8 at 5.3 eV and 3.8 at 6.4 eV.", "The mean index rises by 0.1844 from 656 to 486 nm, for an Abbe number of 5.5, which doesn't count, since the crystal absorbs at or near those wavelengths.", "Sunlight (AM1.5G) offers 12.2 mA/cm² above the band gap of 2.12 eV, of which a film 500 nm thick on a mirror, with no reflection at its front, absorbs 5.7 by direct transitions. With only the radiative loss of a perfect absorber with that gap, a film's efficiency would be 9.4%.", "Without the coupling, by the same functional and shift, absorption would reach 1 per μm at 2.79 eV, which is 0.53 eV above its band gap of 2.26 eV; the spread between polarisations would be 0.36 eV; the index at 589 nm would be 1.96; a film's efficiency would be 6.3%.", "HSE06's own gap with the coupling is 1.88 eV, where this spectrum takes 2.12."]}, "run_times": {"this_property": ["r²SCAN single point, 2 runs (9 atoms): 17 s (36 k-points) and 18 s (128 k-points) on 4 vCPUs (Intel Xeon).", "r²SCAN single point with band energies, 2 runs (9 atoms, 36 k-points): 29 s (bands at 43 k-points) and 30 s (bands at 19 k-points) on 4 vCPUs (Intel Xeon).", "HSE06 single point with band energies (9 atoms, 75 k-points, bands at 4 k-points): 12 s on 16 vCPUs (AMD EPYC).", "r²SCAN+SOC single point with band energies (9 atoms, 36 k-points, with a search for the band edges over many further k-points): 70 s on 16 vCPUs (AMD EPYC).", "r²SCAN+SOC single point with independent-particle optics (9 atoms, 64 k-points, 4,096-point k-mesh for the optics, 106 empty bands): 23 min on 16 vCPUs (AMD EPYC).", "r²SCAN single point with independent-particle optics (9 atoms, 64 k-points, 4,096-point k-mesh for the optics, 53 empty bands): 3.7 min on 16 vCPUs (Intel Xeon).", "r²SCAN single point with independent-particle optics (9 atoms, 75 k-points, 53 empty bands, k·p interpolation between the k-points): 3.5 min on 4 vCPUs (Intel Xeon).", "Together these used 7.7 vCPU-hours."]}}